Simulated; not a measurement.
{"formula": "SrMgAu2Ga2", "space_group": "P-3m1", "property": "surface energy and work function", "of": {"face": "(0 0 0 1)", "termination": "half a plane of Sr, with Ga at 2.25 Å beneath it as cut"}, "method": {"name": "r²SCAN on a slab", "program": "dft", "known_error": "In our r²SCAN tests, work functions were 0.2 eV too low on average and up to 0.7 (37 faces of 16 crystals), and five elements' mean surface energies within 21% of measurement; compounds' are untested."}, "notes": ["The surface stress is rough: in our test on one face of a metal, it went from 0.8 to 1.9 N/m with the mesh and the thickness.", "The cut leaves half of one plane on each side, and a face that ends in a whole plane can have very different values.", "The cut breaks 17.4 Sr–Au (3.47 Å), 17.4 Sr–Ga (3.42 Å) and 5.8 Sr–Mg (3.74 Å) bonds per nm², for the two new faces together.", "The slab is bare and stoichiometric. A learned potential (PET-OMat) chose its cut and starting positions, from which r²SCAN relaxed it. A reconstruction may have been missed, and no other thickness was tried.", "The values leave out spin–orbit coupling."], "structure": {"cell": {"a": 4.456, "c": 7.474}, "sites": [["Sr", "1a", 0, 0, 0], ["Mg", "1b", 0, 0, 0.5], ["Au", "2d", "1/3", "2/3", 0.3125], ["Ga", "2d", "1/3", "2/3", 0.6993]], "relaxed_in": "r²SCAN", "starting_structure": "a calculated one from the Alexandria database", "slab": {"atoms": 24, "thickness_A": 14.9, "surface_cell": {"a": 4.46, "b": 7.72, "gamma": 90.0}}}, "values": {"surface_energy_J_per_m2": 0.96, "work_function_eV": 2.18, "tensile_surface_stress_averaged_over_directions_N_per_m": 0.0, "outer_atoms_move_out_from_slab_middle_A": {"Sr": -0.32}}, "ground_state": {"method": "r²SCAN", "program": "dft", "energy_above_hull_meV_per_atom": 0, "magnetic_order": "none"}, "notes_on_the_results": {"notes": ["Another cut of this face gives 0.96 J/m², as the mean of its two sides."]}, "run_times": {"this_property": ["The learned potential PET-OMat, first guess at the structure, which DFT may not use (6 atoms): 10 s on 4 vCPUs (AMD EPYC).", "The learned potential PET-OMat, screening and relaxations of candidate slabs, 3 runs (at most 112 atoms): from 35 s (1 face) to 2.1 min (12 faces) on 16 vCPUs (Intel Xeon), summing to 3.3 min.", "r²SCAN relaxation in a fixed cell, 7 runs (cell with vacuum): from 13 s (12 atoms, 81 k-points, 5 steps) to 2.6 min (48 atoms, 27 k-points, 6 steps) on 16 vCPUs, summing to 9.9 min.", "r²SCAN single point, 4 runs: from 32 s (6 atoms, 1,521 k-points) to 2.0 min (6 atoms, 1,768 k-points) on 4 vCPUs (Intel Xeon), summing to 5.4 min.", "r²SCAN single point, 10 runs: from 28 s (12 atoms, 819 k-points) to 2.5 min (30 atoms, 91 k-points, cell with vacuum) on 16 vCPUs, summing to 14 min.", "Together these used 7.6 vCPU-hours.", "These runs were for 7 cuts of its faces together."]}}